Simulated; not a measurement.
{"subject": "Segregation of Sb to the coincidence interface of Cu(111) with Al-terminated α-Al2O3(0001)", "series": ["Guests at the coincidence interface of Cu(111) with Al-terminated α-Al2O3(0001), in which the guest changes", "Sb at the interfaces of Cu (fcc), in which the other material or the faces that meet changes"], "method": "Plane-wave PAW r²SCAN, at a cutoff of 540 eV, with no spin–orbit coupling, zero-point energy or entropy. The periodic cell has 175 sites and one guest for every 0.72 nm² of the interface, 9.1 Å from its images. Its size is fixed, and its second interface, whose atoms are held, is 15.0 Å away across the Cu. The learned potential PET-MAD proposed forms at the interface from 23 starts. r²SCAN relaxed 7 of those forms, mostly the likeliest to be lowest. The perfect crystal, in a cell of 108 sites, was searched likewise. The starts had the guest both on sites and in holes, and an atom that it replaces goes to the perfect crystal. A guest beside a vacancy wasn't tried, and a large one may lie lower there. Nor was it tried on the sites of the Al2O3 or inside that, where it may lie lower. Relaxations ran to 0.015 eV/Å, looser than the program's default, on 6 k-points with a Gaussian smearing of 0.25 eV. Each energy is a single point on 33 k-points, at a smearing of 0.15 eV, with a search for lower electronic states, extrapolated to no smearing. In those the program solves a few k-points and interpolates to the rest, which isn't its default, and the search's trials take a coarser mesh. The other cells' meshes are about as dense. The other methods are such single points on r²SCAN's lowest structures, scaled to their own volume of Cu: PBEsol (510 eV, lengths × 0.9964) and RPBE (510 eV, lengths × 1.0269). Neighbours are an element's atoms up to 1.25 times as far as its nearest. A segregation energy is a form's energy less that of the guest's lowest form in the perfect crystal, so a negative one means that the interface binds it. Whether the guest would dissolve or precipitate isn't tested.", "known_errors": "In our tests on 6 cases at interfaces, twice the area moved the lowest segregation energy by 0.04 eV on average (8% of the mean size, and at most 0.11 eV), and the change in the work of separation by 0.07 eV on average (8% of the mean size, and at most 0.18 eV). Harder searches on other potentials found a form over 0.05 eV lower, in the bulk or at the interface, in none of 20 random cases, and on the faces in 4 of 20. None of those tests had a compound wire or SiO2. ", "lab_check": "Too few measurements could be compared to pass or fail our segregation energies at interfaces. Against the only one, a loosely measured enthalpy at Al's interface with Al₂O₃, r²SCAN bound the guest too weakly, by 57% of the measured size.", "clean_interface": {"method": "r²SCAN", "surface_cells_of_wire_and_partner": [13, 4], "angle_between_their_shortest_lattice_vectors_deg": 13.9, "wire_strain_percent": 0, "partner_principal_strains_percent": [-4.2, -4.2], "wire_thickness_A": 15.0, "partner_thickness_A": 10.1, "wire_atoms_in_a_full_layer": 13, "wire_atoms_added_at_the_interface": 4, "wires_outer_layers": [{"atoms": 4, "spacing_from_the_partners_first_layer_A": 0.79}, {"atoms": 13, "spacing_from_the_partners_first_layer_A": 2.64}], "pairs_across_the_interface": {"Cu-Al": {"shortest_A": 2.63, "within_3.04_A": {"pairs_per_nm2": 30.6, "mean_A": 2.77}}, "Cu-O": {"shortest_A": 2.0, "within_2.38_A": {"pairs_per_nm2": 16.7, "mean_A": 2.08}}}, "work_of_separation_J_m2": 1.68, "parted_face": "The faces keep the interface's own arrangement or number of atoms, so they aren't both perfect.", "work_of_adhesion_against_a_perfect_face_J_m2": 1.05, "work_of_parting_one_layer_within_the_wire_J_m2": 2.94, "found_by": "learned potentials' searches over translations and the number of the wire's atoms, with the lowest forms relaxed in r²SCAN. The orientation and termination were chosen, and the interface was kept sharp.", "works_between_the_materials": "They're of this form in a slab with the oxide's far face bare, since a second interface raises them."}, "in_the_perfect_crystal": [{"form": "in place of Cu", "r²SCAN": {"site_without_the_guest": {"neighbours": "12 Cu at a mean 2.53 Å", "Voronoi_volume_A3": 11.4}, "guest_to_neighbours_A": {"Cu": [2.62, 2.62, 2.62, 2.62, 2.62, 2.62, 2.62, 2.62, 2.62, 2.62, 2.62, 2.62]}, "guest_Voronoi_volume_A3": 12.7, "largest_move_of_the_host_A": 0.09, "guest_Bader_charge_e": 0.08}}], "at_the_interface": [{"form": "in place of Cu, 1.5 Å from the plane (the roomiest site)", "such_places_per_nm2": 1.39, "r²SCAN": {"site_without_the_guest": {"neighbours": "9 Cu at a mean 2.55 Å", "Voronoi_volume_A3": 14.7}, "guest_to_neighbours_A": {"Cu": [2.63, 2.63, 2.63, 2.63, 2.63, 2.63, 2.79, 2.8, 2.8, 3.17, 3.18, 3.2], "O": [3.46, 3.46, 3.47, 4.3, 4.3, 4.32], "Al": [3.58, 3.6, 3.6, 4.04]}, "guest_Voronoi_volume_A3": 16.0, "largest_move_of_the_host_A": 0.11, "guest_Bader_charge_e": 0.13, "segregation_energy_eV": -0.82}}, {"form": "in place of Cu, 1.5 Å from the plane", "such_places_per_nm2": 4.17, "r²SCAN": {"site_without_the_guest": {"neighbours": "10 Cu at a mean 2.55 Å and 1 Al at a mean 2.68 Å", "Voronoi_volume_A3": 12.6}, "guest_to_neighbours_A": {"Cu": [2.62, 2.63, 2.64, 2.64, 2.65, 2.65, 2.71, 2.73, 2.78, 2.8], "Al": [2.73], "O": [3.41, 3.55, 3.85, 3.99]}, "guest_Voronoi_volume_A3": 14.8, "largest_move_of_the_host_A": 0.31, "guest_Bader_charge_e": -0.32, "segregation_energy_eV": -0.76}}, {"form": "in place of Cu, 1.6 Å from the plane", "such_places_per_nm2": 4.17, "r²SCAN": {"site_without_the_guest": {"neighbours": "10 Cu at a mean 2.51 Å and 2 Al at a mean 3.52 Å", "Voronoi_volume_A3": 12.9}, "guest_to_neighbours_A": {"Cu": [2.51, 2.56, 2.6, 2.61, 2.63, 2.64, 2.68, 2.69, 2.71, 2.76], "Al": [3.18, 3.74], "O": [3.43, 3.54, 3.74, 4.18]}, "guest_Voronoi_volume_A3": 14.8, "largest_move_of_the_host_A": 0.27, "guest_Bader_charge_e": 0.0, "segregation_energy_eV": -0.72}}, {"form": "in place of Cu, 1.4 Å from the plane", "such_places_per_nm2": 4.17, "r²SCAN": {"site_without_the_guest": {"neighbours": "10 Cu at a mean 2.56 Å, 1 Al at a mean 2.92 Å and 3 O at a mean 3.74 Å", "Voronoi_volume_A3": 13.3}, "guest_to_neighbours_A": {"Cu": [2.59, 2.61, 2.61, 2.62, 2.68, 2.7, 2.7, 2.74, 2.77, 2.77, 3.1], "Al": [2.92], "O": [3.23, 3.74, 3.89]}, "guest_Voronoi_volume_A3": 15.0, "largest_move_of_the_host_A": 0.28, "guest_Bader_charge_e": -0.19, "segregation_energy_eV": -0.68}}, {"form": "in place of Cu, 1.7 Å from the plane", "such_places_per_nm2": 4.17, "r²SCAN": {"site_without_the_guest": {"neighbours": "10 Cu at a mean 2.48 Å", "Voronoi_volume_A3": 11.8}, "guest_to_neighbours_A": {"Cu": [2.37, 2.54, 2.54, 2.57, 2.59, 2.61, 2.63, 2.66, 2.69, 2.73]}, "guest_Voronoi_volume_A3": 13.6, "largest_move_of_the_host_A": 0.18, "guest_Bader_charge_e": 0.01, "segregation_energy_eV": -0.45}}, {"form": "in place of Cu, 3.6 Å from the plane", "such_places_per_nm2": 4.17, "r²SCAN": {"site_without_the_guest": {"neighbours": "12 Cu at a mean 2.54 Å", "Voronoi_volume_A3": 11.6}, "guest_to_neighbours_A": {"Cu": [2.58, 2.6, 2.61, 2.61, 2.61, 2.62, 2.63, 2.64, 2.69, 2.7, 2.72, 2.72]}, "guest_Voronoi_volume_A3": 13.1, "largest_move_of_the_host_A": 0.25, "guest_Bader_charge_e": 0.05, "segregation_energy_eV": -0.05}}, {"form": "in place of Cu, 0.3 Å from the plane, towards the Al2O3 (the tightest site)", "such_places_per_nm2": 1.39, "r²SCAN": {"site_without_the_guest": {"neighbours": "3 O at a mean 2.07 Å, 3 Cu at a mean 2.39 Å and 4 Al at a mean 2.75 Å", "Voronoi_volume_A3": 11.4}, "guest_to_neighbours_A": {"O": [2.17, 2.17, 2.17], "Cu": [2.47, 2.47, 2.48], "Al": [2.88, 2.88, 2.89, 3.0]}, "guest_Voronoi_volume_A3": 13.0, "largest_move_of_the_host_A": 0.21, "guest_Bader_charge_e": 0.91, "segregation_energy_eV": 0.7}}], "lowest_form": {"segregation_energy_eV": {"r²SCAN": -0.82, "PBEsol": -0.82, "RPBE": -0.75}, "agreement": "The methods agree on the sign. In r²SCAN, PBEsol and RPBE the interface binds the guest. They span 0.07 eV, or 9% of the largest."}, "cohesion": {"method": "The cell is parted between its two materials by 13 Å of vacuum, with a dipole correction, and relaxed. The change in the work of separation is the guest's energy on the faces less that in its lowest form at the interface (Rice and Wang's measure), so a positive one strengthens it and a negative one embrittles it. This is ideal brittle parting, with no plasticity, and it matters only as far as the guest gathers there. r²SCAN relaxed 4 of the potential's forms on the faces. The two materials stay joined at the cell's second interface.", "lab_check": "This sort missed its lab check, of the sign of a guest's effect on adhesion. With the guest in the lowest form that counted on either face, r²SCAN (in some cases r²SCAN+rVV10) had the right sign in 12 of 13 cases where it lowers a measured adhesion, and in 6 of 11 where it raises one (3 of 11 before we found values on oxides' faces unsound, and stopped counting them). With the guest kept on the wire's face those were 9 of 13 and 9 of 11. Most of the measurements are loose, and a bare face can be far more reactive than a real one.", "doubts": ["Some of these results are doubtful; see the notes after them."], "with_the_guest_on_the_face_of_the_wire": {"form": "in place of Cu, 0.5 Å beyond the outermost plane of the face of Cu, which is only of adatoms", "r²SCAN": {"site_without_the_guest": {"neighbours": "6 Cu at a mean 2.44 Å"}, "guest_off_that_site_A": 0.48, "guest_to_neighbours_A": {"Cu": [2.55, 2.55, 2.55, 2.8, 2.8, 2.8]}, "largest_move_of_the_host_A": 0.1, "guest_Bader_charge_e": -0.06, "change_in_work_function_eV": 0.22, "segregation_energy_eV": -2.52}, "change_in_work_of_separation_eV_per_guest": {"r²SCAN": -1.7, "PBEsol": -1.52, "RPBE": -1.23}, "at_this_coverage": {"r²SCAN": {"J_m2": -0.38, "percent_of_the_clean_work": -22.5}}, "agreement": "The methods agree on the sign. In r²SCAN, PBEsol and RPBE it lowers the work of this parting, which may not be the easiest. They span 0.47 eV, or 28% of the largest."}, "with_the_guest_on_the_face_of_the_other_material": "No value is given. In this cell a guest there can trade electrons with the wire, through the second interface, which it couldn't once they were parted. ", "notes_on_the_results": {"doubts": ["So its faces are metastable, and the value of a guest that disturbs them is unsure by up to about 0.6 eV."]}}, "structure": {"about": "The lowest form at the interface, relaxed in r²SCAN, in Å, from the guest outwards. The interface is normal to z.", "cell": [[8.849, 2.19, 0.0], [-6.321, 6.569, 0.0], [0.0, 0.0, 25.072]], "atoms": "Sb 0.00 0.00 0.00; Cu -2.59 -0.08 -0.45; Cu 1.23 2.28 -0.45; Cu -1.30 -2.28 -0.15; Cu 2.63 0.01 -0.15; Cu 1.36 -2.20 -0.46; Cu -1.32 2.27 -0.16; Cu -1.25 0.75 -2.38; Cu -0.02 -1.46 -2.38; Cu 1.28 0.71 -2.38; Cu 0.47 -2.71 1.59; Cu -2.58 0.96 1.59; Cu 2.13 1.78 1.59; O -0.35 -1.48 3.10; O -1.11 1.08 3.10; O 1.49 0.45 3.10; Al -1.91 -1.82 2.42; Al 2.55 -0.74 2.42; Al -0.62 2.59 2.42; Cu -2.52 -1.50 -2.39; Cu 2.56 -1.43 -2.39; Cu -0.04 2.94 -2.39; Al 0.01 0.01 4.04; O -2.96 -0.60 3.06; O 2.03 -2.25 3.06; O 0.96 2.89 3.06; Cu 3.78 -2.16 -0.28; Cu -3.82 2.17 -0.18; Cu -1.25 -3.67 -2.31; Cu 3.81 0.76 -2.31; Cu -2.56 2.92 -2.31; Cu -3.81 0.74 -2.37; Cu 1.26 -3.67 -2.37; Cu 2.55 2.93 -2.37; Cu -1.27 -0.72 -4.43; Cu 1.26 -0.73 -4.43; Cu 0.01 1.47 -4.43; O 0.21 -3.94 3.14; O -3.51 1.82 3.14; Cu -5.05 0.04 -0.18; O 3.33 2.16 3.14; Cu 5.08 0.00 -0.29; Al 0.63 -2.54 4.38; Al -2.52 0.75 4.38; Al 1.91 1.83 4.38; O 4.10 -0.39 3.12; Cu -0.01 -2.92 -4.40; Cu -2.53 1.47 -4.40; Cu 2.54 1.46 -4.40; O -1.37 -0.33 5.29; O 0.99 -1.01 5.29; O 0.40 1.38 5.29; Cu 5.06 -1.45 1.62; Cu 5.06 -1.46 -2.37; Al -5.05 1.47 2.40; Cu 2.52 -2.91 -4.42; Cu -3.79 -0.72 -4.42; Cu -2.52 -2.93 -4.41; Cu 1.26 3.65 -4.42; Cu 3.80 -0.71 -4.41; Cu -1.28 3.65 -4.41; Al -4.40 -1.08 4.06; Al 3.16 -3.26 4.06; Al 1.26 4.38 4.06; O -0.87 -3.01 5.31; O -2.17 2.28 5.31; O 3.06 0.77 5.30; O 4.63 -2.82 3.12; Cu 0.00 0.01 -6.48; O -3.43 -2.10 5.30; Cu -6.29 2.17 -0.17; O 1.79 -3.60 5.31; Al 0.01 0.01 6.66; O -4.01 0.28 5.31; O 3.56 -1.90 5.30; Cu 6.30 -2.21 -0.28; Al -1.88 -1.81 6.22; Al 2.53 -0.71 6.22; Al -0.63 2.56 6.22; Al 5.06 -1.45 4.40; Cu -5.06 1.46 -4.42; Cu 1.26 -2.18 -6.48; Cu -2.52 0.01 -6.48; Cu -1.26 -2.18 -6.48; Cu 1.27 2.19 -6.48; Cu 2.53 0.01 -6.48; Cu -1.27 2.20 -6.48; O 6.47 -1.14 3.12; O -0.50 -1.48 7.52; O -1.03 1.21 7.52; O 1.56 0.32 7.52; Cu -3.79 2.20 -6.47; Cu 3.80 -2.18 -6.47; Al -1.26 -4.37 6.66; Al -4.41 -1.08 6.66; Al 3.17 -3.27 6.66; O -2.86 -0.77 7.51; O 2.12 -2.07 7.51; O 0.76 2.89 7.51; Al -5.05 1.47 6.21; Cu -5.05 0.01 -6.47; Cu 5.06 0.01 -6.47; O -2.30 -3.17 7.52; O 3.92 -0.39 7.52; O -1.60 3.61 7.52; O -3.66 1.80 7.51; O -6.60 1.17 5.31; O 6.22 -2.52 5.30; Cu 0.01 -1.45 -8.54; Cu -1.26 0.73 -8.54; Cu 1.26 0.74 -8.54; Al 0.64 -2.54 8.55; Al -2.52 0.75 8.55; Al 1.91 1.84 8.55; Cu -2.53 -1.46 -8.52; Cu 2.55 -1.45 -8.52; Cu 0.00 2.94 -8.52; Al -1.90 -1.81 8.79; Al 2.54 -0.72 8.79; Al -0.62 2.58 8.79; O -5.46 0.11 7.51; Cu -6.32 2.20 -6.47; Cu 6.32 -2.18 -6.47; Cu 1.27 -3.63 -8.52; Cu -3.78 0.74 -8.52; Cu 2.53 2.92 -8.52; Cu -1.25 -3.64 -8.54; Cu -2.53 2.92 -8.54; Cu 3.80 0.75 -8.54; O -1.57 -0.33 9.72; O 1.10 -1.17 9.72; O 0.49 1.55 9.72; O -6.02 2.51 7.51; Cu 5.06 -1.45 -8.54; Al 5.06 -1.44 8.56; O -0.78 -2.81 9.74; O -2.05 2.12 9.74; O 2.86 0.75 9.74; Al -5.05 1.48 8.78; Al 0.01 0.02 10.27; O 1.60 -3.62 9.70; O -3.94 0.45 9.70; O 2.36 3.21 9.70; O 3.65 -1.75 9.72; Cu -1.29 -0.75 -10.57; Cu 1.32 -0.72 -10.57; Cu -0.01 1.52 -10.57; Cu 0.02 -2.88 -10.61; Cu -2.51 1.45 -10.61; Cu 2.51 1.47 -10.61; O 5.51 -0.07 9.72; Al -1.24 -4.36 10.26; Al -4.42 -1.07 10.26; Al 3.16 -3.28 10.26; Cu -3.76 -0.71 -10.57; Cu 2.52 -2.89 -10.57; Cu 1.27 3.64 -10.57; Cu -2.51 -2.92 -10.59; Cu 3.80 -0.70 -10.59; Cu -1.27 3.66 -10.59; O 6.04 -2.52 9.72; Cu -5.05 1.47 -10.53; Cu 0.01 0.02 -12.41; Cu 1.28 -2.14 12.33; Cu -2.49 -0.01 12.33; Cu -1.22 -2.21 12.33; Cu 1.23 2.20 12.33; Cu 2.55 0.07 12.33; Cu -1.31 2.19 12.33; Cu 3.79 -2.15 12.48; Cu -3.81 2.24 -12.53; Cu 5.09 0.02 12.48; Cu -5.00 0.02 -12.53; Cu 6.32 -2.19 12.48; Cu -6.33 2.16 -12.53"}, "run_times": ["relaxations with the learned potential PET-MAD, which propose the guest's sites, 3 runs (108 to 175 atoms): 190 to 777 s each on 16 vCPUs (AMD EPYC, Intel Xeon).", "r²SCAN relaxation, 5 runs (108 to 175 atoms): 102 to 565 s each on 8 vCPUs (AMD EPYC, Intel Xeon).", "r²SCAN single point, with a search for lower electronic states, in the DFT code, 2 runs (108 to 175 atoms): 44 to 92 s each on one H200.", "r²SCAN single point, with a search for lower electronic states, in the DFT code, 2 runs (108 to 175 atoms): 877 to 1,011 s each on 16 vCPUs (AMD EPYC, Intel Xeon).", "PBEsol stresses of the perfect crystal, for its lattice, in the DFT code (1 atoms): 4 s on 16 vCPUs (AMD EPYC).", "PBEsol single point, with a search for lower electronic states, in the DFT code, 5 runs (108 to 175 atoms): 27 to 61 s each on one H100.", "PBEsol single point, with a search for lower electronic states, in the DFT code, 3 runs (108 to 175 atoms): 24 to 65 s each on one H200.", "RPBE stresses of the perfect crystal, for its lattice, in the DFT code (1 atoms): 5 s on 16 vCPUs (AMD EPYC).", "RPBE single point, with a search for lower electronic states, in the DFT code, 6 runs (108 to 175 atoms): 34 to 64 s each on one H100.", "RPBE single point, with a search for lower electronic states, in the DFT code, 2 runs (108 to 175 atoms): 30 to 33 s each on one H200.", "r²SCAN relaxation, 8 runs (175 atoms): 187 to 916 s each on 16 vCPUs (AMD EPYC, AMD EPYC 9755, Intel Xeon).", "r²SCAN single point, with a search for lower electronic states, in the DFT code, 10 runs (175 atoms): 54 to 101 s each on one H100.", "r²SCAN relaxation (175 atoms): 19 s on one H200.", "r²SCAN relaxation, 7 runs (175 to 176 atoms): 16 to 47 s each on one H100."]}